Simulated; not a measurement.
{"material": "amorphous Si₇₅B₂₅ oxide", "family": "silicate glasses and oxynitrides", "design": {"base": "Si", "second": "B", "second_percent": 25, "third": null, "third_percent": 0, "fourth": null, "fourth_percent": 0, "nitrogen": 0}, "nominal_atomic_percent": {"B": 8.7, "O": 65.22, "Si": 26.09}, "method": "One cell of this glass, which learned potentials quenched from the melt and DFT then relaxed. One cell's values scatter about the glass's. Springs kept the hot anions from pairing. So fast a quench leaves more disorder than a real glass has, and the composition may really crystallise or unmix. VASP then calculated the cells in r²SCAN+rVV10 at one k-point, without spin. A cell counts as relaxed if no force is over 0.15 eV/Å. A learned potential proposes how the ions follow a strain or a field, and directions in which it slides are pinned. That can leave one cell's modulus a fifth too high. The moduli are Voigt's averages, an upper bound. Neighbours are counted within 1.32 times the cation's usual distance to its three nearest anions, and their means are over the cations. The mean bond length averages each kind of bond's median. The formation energy is from the elements' crystals and molecules, whose runs had their own cutoff and k-meshes, with no correction. The electrons' responses are plain r²SCAN's. The spectrum is of independent electrons on a finer mesh, with the empty bands raised by HSE06's shift. Tauc's line is fitted where α is 30,000 to 200,000 per cm, and no gap is given where it ends well below the cells' lowest transitions. The index is at 633 nm, from ε∞ in a finite field, with that spectrum's dispersion.", "check_against_measurements": {"summary": "Against measurements on dense films and bulk glasses of oxides and oxynitrides, this method's mean error, and its root-mean-square error in a change, were: density 1% low and 5% (45 cases); Young's modulus 18% low and 21% (29 cases); index 1% high and 3% (34 cases); dielectric constant κ 3% low and 37% (76 cases); Tauc gap 13% low and 23% (31 cases, and 1 with no value). Over amorphous materials of all sorts, they were 1% high and 2% for 50 bond lengths, and 1% high and 13% for 53 coordination numbers. No formation energy or thermal conductivity was compared.", "properties": {"density": {"bar": "met", "least_change_taken_as_resolved": "12%"}, "Young's modulus": {"bar": "missed, with an error in a change of 21% (23% among films), against a bar of 11% and 64% for predicting no change", "least_change_taken_as_resolved": "26%"}, "refractive index": {"bar": "missed, with an error in a change of 4.1% among films, against a bar of 3.5% and 19% for predicting no change", "least_change_taken_as_resolved": "7%"}, "dielectric constant κ": {"bar": "missed, with an error in a change of 37% (45% among films), against a bar of 15% and 90% for predicting no change", "least_change_taken_as_resolved": "45%"}, "Tauc gap": {"bar": "missed, with an error in a change of 23%, against a bar of 9% and 39% for predicting no change", "least_change_taken_as_resolved": "26%"}, "mean bond length": {"bar": "missed, with an error in a change of 2.7% among films, against a bar of 2% and 22% for predicting no change", "least_change_taken_as_resolved": "4%"}, "mean coordination number": {"bar": "missed, with an error in a change of 13% (15% among films), against a bar of 10% and 69% for predicting no change", "least_change_taken_as_resolved": "17%"}}}, "atoms_in_the_cell": {"B": 8, "O": 64, "Si": 26}, "density_g_per_cm3": 1.994, "youngs_modulus_gpa": 38.598, "mean_coordination": 3.735, "mean_bond_length_angstrom": 1.575, "formation_energy_ev_per_atom": -2.838, "static_dielectric_constant": 3.384, "refractive_index": 1.43, "tauc_gap_ev": 8.26, "bulk_modulus_gpa": 22.243, "shear_modulus_gpa": 15.939, "electronic_dielectric_constant": 2.025, "hse06_gap_between_levels_at_gamma_ev": 7.272, "failures": [], "structure_from_the_learned_potential": {"cubic_cell_side_angstrom": 11.499, "positions_angstrom": {"B": [[8.303, 1.91, 1.311], [9.201, 3.945, 5.194], [1.039, 2.05, 3.062], [7.143, 11.446, 0.054], [10.816, 9.802, 3.179], [4.932, 2.524, 3.945], [10.026, 9.964, 7.31], [4.375, 9.007, 3.736]], "O": [[11.113, 0.749, 0.823], [0.289, 10.085, 2.304], [5.586, 9.92, 9.074], [3.654, 10.385, 7.136], [10.203, 3.143, 4.764], [4.734, 2.524, 10.77], [0.148, 2.802, 2.352], [2.225, 8.277, 6.879], [9.646, 10.539, 3.418], [7.901, 6.022, 11.341], [1.737, 10.842, 0.312], [11.354, 1.165, 6.051], [7.5, 4.934, 2.22], [11.129, 10.673, 7.648], [3.36, 9.143, 4.642], [0.465, 3.641, 6.584], [6.005, 6.99, 5.32], [7.505, 2.277, 2.357], [1.604, 8.257, 11.343], [6.538, 1.273, 9.149], [6.076, 7.006, 1.584], [1.537, 5.887, 7.245], [1.528, 5.562, 11.211], [0.306, 3.123, 11.314], [9.532, 9.126, 8.259], [4.283, 1.557, 4.295], [9.467, 10.07, 6.078], [8.054, 0.782, 0.595], [7.998, 3.888, 4.547], [10.392, 5.227, 11.05], [5.638, 3.566, 3.568], [9.339, 4.804, 6.265], [5.662, 9.283, 4.138], [10.791, 8.714, 4.056], [11.299, 9.729, 10.27], [9.38, 2.69, 0.976], [5.168, 7.472, 7.746], [8.047, 3.172, 7.707], [5.61, 4.776, 0.396], [1.441, 10.539, 5.724], [6.751, 9.152, 6.682], [5.347, 3.007, 7.709], [3.708, 6.904, 0.372], [6.978, 5.567, 7.28], [3.962, 0.544, 9.333], [5.319, 8.91, 0.028], [2.72, 3.586, 7.844], [7.054, 8.151, 9.421], [4.43, 4.773, 9.428], [2.334, 9.985, 9.421], [1.578, 0.893, 2.549], [4.436, 5.231, 6.728], [9.719, 7.598, 10.323], [7.554, 10.232, 11.074], [6.791, 3.772, 9.814], [2.655, 7.044, 9.315], [0.237, 7.745, 8.586], [0.486, 4.374, 9.089], [1.799, 0.554, 7.853], [8.999, 5.473, 8.871], [1.284, 2.462, 4.338], [5.797, 0.246, 11.392], [8.09, 8.491, 4.525], [4.125, 8.583, 2.449]], "Si": [[1.371, 9.722, 10.7], [6.811, 5.703, 0.983], [8.365, 4.793, 7.56], [5.347, 4.002, 10.529], [0.699, 0.023, 6.784], [10.963, 2.353, 0.949], [7.232, 3.662, 3.157], [0.812, 11.396, 1.509], [6.15, 8.699, 8.122], [2.393, 6.912, 10.921], [0.097, 2.63, 5.424], [1.305, 4.37, 7.709], [5.221, 1.1, 10.141], [3.0, 11.116, 8.454], [4.773, 7.865, 1.139], [6.614, 8.499, 5.175], [1.688, 7.289, 8.02], [9.197, 6.076, 10.372], [4.212, 4.149, 7.921], [0.33, 4.603, 10.671], [6.732, 2.757, 8.534], [9.397, 9.415, 4.62], [6.394, 9.308, 10.404], [10.581, 8.571, 9.384], [5.644, 6.29, 6.739], [2.713, 9.575, 6.056]]}}, "structure_relaxed_by_dft": {"cubic_cell_side_angstrom": 11.53, "positions_angstrom": {"B": [[8.304, 1.901, 1.313], [9.234, 3.976, 5.234], [0.963, 2.057, 3.035], [7.124, 11.459, 0.048], [10.824, 9.844, 3.145], [4.907, 2.864, 4.365], [10.079, 9.972, 7.314], [4.374, 8.967, 3.751]], "O": [[11.123, 0.754, 0.754], [0.248, 10.137, 2.255], [5.585, 9.915, 9.09], [3.664, 10.37, 7.12], [10.218, 3.142, 4.824], [4.752, 2.529, 10.738], [0.026, 2.772, 2.345], [2.191, 8.282, 6.891], [9.658, 10.593, 3.423], [7.932, 6.026, 11.375], [1.737, 10.883, 0.28], [11.399, 1.141, 6.033], [7.519, 4.912, 2.211], [11.199, 10.666, 7.632], [3.349, 9.091, 4.649], [0.502, 3.602, 6.61], [6.055, 6.98, 5.336], [7.594, 2.278, 2.423], [1.653, 8.295, 11.346], [6.583, 1.267, 9.166], [6.097, 6.994, 1.573], [1.542, 5.876, 7.266], [1.533, 5.589, 11.215], [0.307, 3.151, 11.356], [9.579, 9.148, 8.276], [4.178, 2.206, 5.084], [9.513, 10.071, 6.081], [7.996, 0.764, 0.64], [8.033, 3.939, 4.575], [10.433, 5.254, 11.066], [5.679, 3.584, 3.593], [9.379, 4.842, 6.302], [5.648, 9.27, 4.181], [10.799, 8.745, 4.02], [11.35, 9.743, 10.28], [9.356, 2.673, 0.876], [5.175, 7.474, 7.75], [8.1, 3.189, 7.737], [5.638, 4.764, 0.379], [1.457, 10.546, 5.699], [6.78, 9.141, 6.704], [5.401, 3.019, 7.743], [3.728, 6.895, 0.352], [7.008, 5.578, 7.319], [3.994, 0.541, 9.289], [5.327, 8.907, 0.028], [2.75, 3.594, 7.889], [7.064, 8.145, 9.446], [4.487, 4.803, 9.422], [2.352, 10.021, 9.417], [1.535, 0.916, 2.503], [4.474, 5.22, 6.72], [9.741, 7.628, 10.358], [7.545, 10.243, 11.1], [6.84, 3.766, 9.845], [2.673, 7.058, 9.32], [0.235, 7.729, 8.629], [0.494, 4.365, 9.108], [1.824, 0.54, 7.825], [9.032, 5.504, 8.903], [1.237, 2.476, 4.302], [5.781, 0.227, 11.374], [8.104, 8.535, 4.514], [4.153, 8.552, 2.456]], "Si": [[1.395, 9.754, 10.698], [6.837, 5.689, 0.976], [8.404, 4.814, 7.596], [5.381, 4.01, 10.529], [0.72, 0.003, 6.764], [10.941, 2.357, 0.9], [7.272, 3.667, 3.191], [0.787, 11.44, 1.456], [6.162, 8.694, 8.143], [2.414, 6.929, 10.929], [0.096, 2.622, 5.436], [1.327, 4.354, 7.733], [5.236, 1.096, 10.122], [3.023, 11.134, 8.431], [4.79, 7.849, 1.132], [6.639, 8.5, 5.192], [1.682, 7.283, 8.037], [9.227, 6.099, 10.406], [4.248, 4.144, 7.924], [0.336, 4.62, 10.687], [6.786, 2.755, 8.559], [9.419, 9.452, 4.614], [6.396, 9.307, 10.426], [10.615, 8.582, 9.409], [5.676, 6.286, 6.756], [2.705, 9.559, 6.053]]}}, "run_times": ["melt and quench on the learned potential PET-MAD-S 1.6, 6 runs (98 to 103 atoms): 2,999 to 7,600 s each on 4 vCPUs (AMD EPYC, Intel Xeon).", "r²SCAN+rVV10 relaxation in VASP, 6 runs (98 to 103 atoms): 210 to 592 s each on 16 vCPUs (AMD EPYC, Intel Xeon).", "r²SCAN response to a field in VASP, 4 runs (98 to 103 atoms): 731 to 890 s each on 16 vCPUs (Intel Xeon).", "r²SCAN response to a field in VASP (again, by damped steps, as the Born charges had missed their sum rule), 3 runs (98 to 103 atoms): 1,344 to 1,636 s each on 16 vCPUs (AMD EPYC, Intel Xeon).", "r²SCAN+rVV10 force constants in VASP, 4 runs (98 to 103 atoms): 392 to 591 s each on 16 vCPUs (AMD EPYC, Intel Xeon).", "r²SCAN+rVV10 elastic constants in VASP, 6 runs (98 to 103 atoms): 562 to 1,104 s each on 16 vCPUs (AMD EPYC, Intel Xeon).", "HSE06 levels in VASP, 4 runs (98 to 103 atoms): 112 to 225 s each on 16 vCPUs (AMD EPYC).", "r²SCAN optical spectrum in VASP, 4 runs (98 to 103 atoms): 361 to 684 s each on 16 vCPUs (AMD EPYC, Intel Xeon)."]}